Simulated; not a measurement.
{"subject": "A step of wet etching: the Si–O bond of Si(OH)₃–OGe(OH)₃, attacked in water by HF₂⁻ with NH₄⁺, with 3 further water molecules", "context": "The cluster is a free molecule that stands for one site of SiGe's oxide, with no lattice to hold it. The etchant is met in buffered HF. Clusters and etchants are crossed systematically, so this needn't be a workable etch, and one step's rate isn't a film's etch rate.", "cluster_smiles": "[OH][Ge]([OH])([OH])[O:2][Si:1](O)(O)O", "etchant_smiles": "[F-:3].F.[NH4+]", "numbered_atoms": "1 is the centre, 2 leaves it, and 3 or an atom like it attacks. Protons on N, O, S and halogens are free to move, so the names are of the starting forms.", "total_charge": 0, "method": {"search": "A learned potential (OrbMol-v2), with a correction for the solvent that we fitted to DFT, searched at random for the complexes, intermediates and saddles, with protons passing directly or by way of the other molecules. It kept only paths on which the named etchant breaks the named bond, though a water may bind the centre too, and which leave the cluster's other bonds whole. So an attack by another of the molecules, on another bond or on a capping group may be faster. Most of that search ran on a quicker network that we taught to copy the potential, which then refined the lowest. All structures are closed shells, so no path by way of radicals, or of the solid's own electrons and holes, was searched.", "structures_and_vibrations": "B3LYP-D4 in PySCF, in a C-PCM continuum of water with SMD's radii (but at least 2 Å for metals), then converged the lowest candidates, followed each saddle downhill to both its ends by relaxations in short steps, and gave the vibrations, by differences of its forces. Its basis is def2-SVP on H to F, and def2-TZVP on heavier atoms without the main groups' f functions, with diffuse functions on N, chalcogens and halogens. Every structure, vibration and energy here is from DFT or beyond. ", "energies": "Final energies are single points by PySCF, in the def2-TZVPD basis with density fitting, in SMD's continuum of water at 25 °C, with SMD18's radii for Br and I and at least 2 Å for each metal. Elements past Kr have def2's scalar-relativistic core potentials, and there is no other relativity, no spin–orbit coupling and no counterpoise correction. The second continuum is C-PCM, with 1.2 times the van der Waals radii (1.32 Å for H, and at least 2.4 Å for metals) and no surface tensions. The values in a vacuum are on the same structures. There most ions with two or more negative charges don't bind their last electrons, which only the basis holds in. CCSD(T) is a composite estimate of its basis limit in a vacuum, with ωB97M-V's solvation energy added: Hartree–Fock in quadruple zeta, MP2's correlation extrapolated from triple and quadruple zeta (both by PySCF), and Psi4's DLPNO-CCSD(T) less its local MP2 in triple zeta, with its normal cut-offs, but for a tight one on pairs and looser ones on triples. The bases are jun-cc-pV(n+d)Z for H, B to F and Al to Cl, cc-pwCVnZ for the d block, and aug-cc-pwCVnZ less its highest diffuse shell for the heavier p block, with core potentials from Cu on. The d block's outer cores and the heavier p block's d shells are correlated, and other cores are frozen. On 14 small reactions of ours, the local approximation was 0.014 eV (0.6% of their mean size) from canonical CCSD(T) on average, and at most 0.04 eV (3%), and bound every complex a little too weakly.", "charges_and_bond_orders": "Charges, Wiberg's bond orders (both in intrinsic atomic orbitals) and frontier levels are ωB97M-V's in SMD. Atoms are numbered by their lines in that point's own structure, and angles are in degrees.", "free_energies": "A free energy adds to each method's energy the zero-point and thermal terms of a rigid rotor and harmonic oscillator, with Grimme's free-rotor entropy for soft modes, at 1 mol/L. Each state is the lowest arrangement that was found for it, with no symmetry number or entropy of conformers, so values are for one bond. Changes of conformer and of hydrogen bonds, the moves of protons away from an intermediate's centre or within the reactants' and products' complexes, and a metal's uptake of water are all taken to be fast.", "barriers_and_rates": "The barrier is the largest rise in free energy along the path, from the separate reactants, their complex, or any intermediate that is reached before that rise's top. B3LYP-D4, with estimated thermal terms, judges which minima off the path are so reached. But where such a minimum seemed deep enough to raise the barrier, and its way in lay within about 30 kJ/mol of that top, ωB97M-V at 25 °C settles it for all methods. Every method's barrier is along the path that is lowest by ωB97M-V, which needn't be its own lowest. Rates are Eyring's, with no tunnelling or recrossing. The continuum is that of pure water at 25 °C at every temperature, which is a rough stand-in for a hot or concentrated bath, and its own entropy is counted in the energy. Bringing molecules together costs a gas's entropy here, so a barrier from the separate reactants probably grows too fast with temperature, by roughly 15 kJ/mol in 100 K, and these rates give no reliable activation energy."}, "known_errors": "These calculations missed their check against measurements, in every method. On 31 measured rates of molecules in water, ωB97M-V's barriers are 13 kJ/mol (17%) off on average, which is over a hundredfold in rate. It orders 49 of 53 clearly different pairs of molecules' rates rightly, but its differences are about as far off as the measured ones are large. Against 19 etch rates of Si, Ge and their compounds, each taken as one site's barrier, it's 27 kJ/mol (30%) off, and orders only 16 of 21 clear pairs rightly, so it doesn't predict selectivities. Its 22 activation energies are 30 kJ/mol (51%) too low on average. No molecule tested an oxidation, fluoride's attack on Si, or any bond of Si or Ge but Si–O, and nothing tested HfO₂, ZrO₂, a low-k film or any III–V compound but AlN. For Si–O bonds, ωB97M-V's barriers are 13 kJ/mol (19%) too high on average for four methylsiloxanes with H₃O⁺ and OH⁻, but 30 (30%) too low against six etch rates of silica. In our own tests, three new searches in place of the one, with an earlier and less thorough way of following them up, moved 102 barriers by 4 kJ/mol (6%) on average, 13 of them by over 10, and by at most 26. Converging and vibrating the structures again in a triple-zeta basis on every atom moved 21 smaller cases' barriers by 1.2 kJ/mol (1.4%) on average, and by at most 4. The forces leave out the grid's response. Adding it, on a finer grid, moved 34 structures' free energies by 0.3 kJ/mol on average (0.4% of a typical barrier), and by at most 3.", "separate_reactants": {"about": "The zero of every level is the cluster alone at 1 mol/L, and the etchant together with its waters at 1 mol/L, each in the continuum. That leaves out the coming together of HF₂⁻ and NH₄⁺ from a dilute bath, whose free energy is +11 kJ/mol by ωB97M-V at 1 mol/L, from three waters round each.", "cluster": {"centre": "Si2", "centre's_charge": 1.96, "centre's_neighbours": [{"atoms": "Si2–O5", "group": "O(Ge), which leaves", "length_ang": 1.628, "bond_order": 0.73, "charge": -0.99, "hydrogen_bonds_accepted": 0}, {"atoms": "Si2–O1", "group": "OH", "length_ang": 1.63, "bond_order": 0.76, "charge": -0.91, "hydrogen_bonds_accepted": 0, "angle_from_the_leaving_atom": 112}, {"atoms": "Si2–O3", "group": "OH", "length_ang": 1.63, "bond_order": 0.76, "charge": -0.91, "hydrogen_bonds_accepted": 0, "angle_from_the_leaving_atom": 112}, {"atoms": "Si2–O4", "group": "OH", "length_ang": 1.644, "bond_order": 0.72, "charge": -0.9, "hydrogen_bonds_accepted": 1, "angle_from_the_leaving_atom": 104}], "highest_filled_eV": -11.468, "lowest_empty_eV": 0.37}, "etchant_with_its_waters": {"molecules": "HF₂⁻ + NH₄⁺ + 3 H₂O", "highest_filled_eV": -11.541}}, "mechanism": "associative: the centre takes a new group, and the bond breaks afterwards", "lowest_path_found": [{"point": "the reactants' complex", "molecules": "GeSiH₆O₇ + HF₂⁻ + NH₄⁺ + 3 H₂O", "free_energy_at_25_C_kJ_per_mol": {"ωB97M-V": -0.7, "PBE0-D3(BJ)": -5.6, "r²SCAN-D4": -9.9, "LC-ωPBE-D3(BJ)": 2.4, "ωB97M-V in C-PCM": 4.5}, "energy_without_thermal_terms_by_ωB97M-V_kJ_per_mol": -75.9, "centre": "Si6", "centre's_charge": 1.93, "centre's_neighbours": [{"atoms": "Si6–O5", "group": "O(Ge), which leaves", "length_ang": 1.654, "bond_order": 0.69, "charge": -0.98, "hydrogen_bonds_accepted": 1}, {"atoms": "Si6–O7", "group": "OH", "length_ang": 1.625, "bond_order": 0.78, "charge": -0.94, "hydrogen_bonds_accepted": 0, "angle_from_the_leaving_atom": 112}, {"atoms": "Si6–O8", "group": "OH", "length_ang": 1.629, "bond_order": 0.77, "charge": -0.94, "hydrogen_bonds_accepted": 0, "angle_from_the_leaving_atom": 108}, {"atoms": "Si6–O9", "group": "OH", "length_ang": 1.634, "bond_order": 0.76, "charge": -0.94, "hydrogen_bonds_accepted": 0, "angle_from_the_leaving_atom": 109}]}, {"point": "saddle 1", "what": "Between the two ends of its descents, Si6–F10 forms.", "unstable_mode_per_cm": "187i", "that_mode_mostly_changes": ["Si6–F10"], "free_energy_at_25_C_kJ_per_mol": {"ωB97M-V": 42.4, "PBE0-D3(BJ)": 42.6, "r²SCAN-D4": 36.5, "LC-ωPBE-D3(BJ)": 47.4, "ωB97M-V in C-PCM": 42.4}, "energy_without_thermal_terms_by_ωB97M-V_kJ_per_mol": -37.9, "centre": "Si6", "centre's_charge": 1.92, "centre's_neighbours": [{"atoms": "Si6–O5", "group": "O(Ge), which leaves", "length_ang": 1.626, "bond_order": 0.74, "charge": -0.98, "hydrogen_bonds_accepted": 0}, {"atoms": "Si6–O7", "group": "OH", "length_ang": 1.698, "bond_order": 0.6, "charge": -0.84, "hydrogen_bonds_accepted": 1, "angle_from_the_leaving_atom": 96}, {"atoms": "Si6–O8", "group": "OH", "length_ang": 1.654, "bond_order": 0.71, "charge": -0.89, "hydrogen_bonds_accepted": 1, "angle_from_the_leaving_atom": 118}, {"atoms": "Si6–O9", "group": "OH", "length_ang": 1.642, "bond_order": 0.76, "charge": -0.91, "hydrogen_bonds_accepted": 0, "angle_from_the_leaving_atom": 119}, {"atoms": "Si6–F10", "group": "F", "length_ang": 2.257, "bond_order": 0.2, "charge": -0.67, "hydrogen_bonds_accepted": 2, "angle_from_the_leaving_atom": 86}]}, {"point": "intermediate 1", "what": "an adduct", "molecules": "GeSiH₆O₇F⁻ + HF + NH₄⁺ + 3 H₂O", "free_energy_at_25_C_kJ_per_mol": {"ωB97M-V": 23.0, "PBE0-D3(BJ)": 24.1, "r²SCAN-D4": 15.5, "LC-ωPBE-D3(BJ)": 29.1, "ωB97M-V in C-PCM": 23.1}, "energy_without_thermal_terms_by_ωB97M-V_kJ_per_mol": -64.8, "centre": "Si6", "centre's_charge": 1.91, "centre's_neighbours": [{"atoms": "Si6–O5", "group": "O(Ge), which leaves", "length_ang": 1.786, "bond_order": 0.5, "charge": -0.92, "hydrogen_bonds_accepted": 1}, {"atoms": "Si6–O7", "group": "OH", "length_ang": 1.678, "bond_order": 0.68, "charge": -0.89, "hydrogen_bonds_accepted": 1, "angle_from_the_leaving_atom": 90}, {"atoms": "Si6–O8", "group": "OH", "length_ang": 1.669, "bond_order": 0.72, "charge": -0.92, "hydrogen_bonds_accepted": 0, "angle_from_the_leaving_atom": 89}, {"atoms": "Si6–O9", "group": "OH", "length_ang": 1.698, "bond_order": 0.64, "charge": -0.86, "hydrogen_bonds_accepted": 2, "angle_from_the_leaving_atom": 89}, {"atoms": "Si6–F10", "group": "F", "length_ang": 1.736, "bond_order": 0.49, "charge": -0.66, "hydrogen_bonds_accepted": 0, "angle_from_the_leaving_atom": 179}]}, {"point": "saddle 2", "what": "Between the two ends of its descents, H19 moves from F11 to O5.", "unstable_mode_per_cm": "185i", "that_mode_mostly_changes": ["F11–H19", "O5–H19"], "free_energy_at_25_C_kJ_per_mol": {"ωB97M-V": 25.8, "PBE0-D3(BJ)": 24.0, "r²SCAN-D4": 13.9, "LC-ωPBE-D3(BJ)": 30.2, "ωB97M-V in C-PCM": 27.1}, "energy_without_thermal_terms_by_ωB97M-V_kJ_per_mol": -58.9, "note": "By ωB97M-V, with the thermal terms, it lies under a neighbouring minimum, and so is no barrier from that side.", "centre": "Si6", "centre's_charge": 1.92, "centre's_neighbours": [{"atoms": "Si6–O5", "group": "OH(Ge), which leaves", "length_ang": 1.852, "bond_order": 0.44, "charge": -0.87, "hydrogen_bonds_accepted": 0}, {"atoms": "Si6–O7", "group": "OH", "length_ang": 1.674, "bond_order": 0.69, "charge": -0.88, "hydrogen_bonds_accepted": 1, "angle_from_the_leaving_atom": 88}, {"atoms": "Si6–O8", "group": "OH", "length_ang": 1.661, "bond_order": 0.73, "charge": -0.91, "hydrogen_bonds_accepted": 0, "angle_from_the_leaving_atom": 91}, {"atoms": "Si6–O9", "group": "OH", "length_ang": 1.691, "bond_order": 0.65, "charge": -0.86, "hydrogen_bonds_accepted": 2, "angle_from_the_leaving_atom": 88}, {"atoms": "Si6–F10", "group": "F", "length_ang": 1.704, "bond_order": 0.51, "charge": -0.65, "hydrogen_bonds_accepted": 0, "angle_from_the_leaving_atom": 179}], "other_changing_bonds": [{"atoms": "O5–H19", "length_ang": 1.171, "bond_order": 0.45}, {"atoms": "F11–H19", "length_ang": 1.18, "bond_order": 0.37}]}, {"point": "intermediate 2", "what": "an adduct", "molecules": "GeSiH₇O₇F + F⁻ + NH₄⁺ + 3 H₂O", "free_energy_at_25_C_kJ_per_mol": {"ωB97M-V": 32.1, "PBE0-D3(BJ)": 30.5, "r²SCAN-D4": 21.6, "LC-ωPBE-D3(BJ)": 36.9, "ωB97M-V in C-PCM": 34.1}, "energy_without_thermal_terms_by_ωB97M-V_kJ_per_mol": -60.1, "centre": "Si6", "centre's_charge": 1.93, "centre's_neighbours": [{"atoms": "Si6–O5", "group": "OH(Ge), which leaves", "length_ang": 1.912, "bond_order": 0.39, "charge": -0.83, "hydrogen_bonds_accepted": 0}, {"atoms": "Si6–O7", "group": "OH", "length_ang": 1.67, "bond_order": 0.7, "charge": -0.88, "hydrogen_bonds_accepted": 1, "angle_from_the_leaving_atom": 86}, {"atoms": "Si6–O8", "group": "OH", "length_ang": 1.652, "bond_order": 0.75, "charge": -0.92, "hydrogen_bonds_accepted": 0, "angle_from_the_leaving_atom": 89}, {"atoms": "Si6–O9", "group": "OH", "length_ang": 1.684, "bond_order": 0.66, "charge": -0.86, "hydrogen_bonds_accepted": 2, "angle_from_the_leaving_atom": 87}, {"atoms": "Si6–F10", "group": "F", "length_ang": 1.689, "bond_order": 0.52, "charge": -0.64, "hydrogen_bonds_accepted": 0, "angle_from_the_leaving_atom": 178}]}, {"point": "saddle 3", "what": "Between the two ends of its descents, Si6–O5 breaks.", "unstable_mode_per_cm": "93i", "that_mode_mostly_changes": ["O5–Si6"], "free_energy_at_25_C_kJ_per_mol": {"ωB97M-V": 27.1, "PBE0-D3(BJ)": 29.6, "r²SCAN-D4": 18.9, "LC-ωPBE-D3(BJ)": 34.3, "ωB97M-V in C-PCM": 29.0}, "energy_without_thermal_terms_by_ωB97M-V_kJ_per_mol": -58.6, "note": "By ωB97M-V, with the thermal terms, it lies under a neighbouring minimum, and so is no barrier from that side.", "centre": "Si6", "centre's_charge": 1.94, "centre's_neighbours": [{"atoms": "Si6–O5", "group": "OH(Ge), which leaves", "length_ang": 2.195, "bond_order": 0.23, "charge": -0.83, "hydrogen_bonds_accepted": 0}, {"atoms": "Si6–O7", "group": "OH", "length_ang": 1.664, "bond_order": 0.7, "charge": -0.89, "hydrogen_bonds_accepted": 1, "angle_from_the_leaving_atom": 81}, {"atoms": "Si6–O8", "group": "OH", "length_ang": 1.635, "bond_order": 0.78, "charge": -0.93, "hydrogen_bonds_accepted": 0, "angle_from_the_leaving_atom": 84}, {"atoms": "Si6–O9", "group": "OH", "length_ang": 1.644, "bond_order": 0.73, "charge": -0.91, "hydrogen_bonds_accepted": 1, "angle_from_the_leaving_atom": 85}, {"atoms": "Si6–F10", "group": "F", "length_ang": 1.655, "bond_order": 0.55, "charge": -0.63, "hydrogen_bonds_accepted": 0, "angle_from_the_leaving_atom": 178}]}, {"point": "the products' complex", "molecules": "GeH₄O₄ + SiH₃O₃F + F⁻ + NH₄⁺ + 3 H₂O", "free_energy_at_25_C_kJ_per_mol": {"ωB97M-V": -0.2, "PBE0-D3(BJ)": -5.7, "r²SCAN-D4": -13.0, "LC-ωPBE-D3(BJ)": 7.0, "ωB97M-V in C-PCM": 3.9}, "energy_without_thermal_terms_by_ωB97M-V_kJ_per_mol": -87.2, "centre": "Si6", "centre's_charge": 2.0, "centre's_neighbours": [{"atoms": "Si6–O5", "group": "OH(Ge), which leaves", "length_ang": 3.407, "bond_order": 0, "charge": -0.85, "hydrogen_bonds_accepted": 1}, {"atoms": "Si6–O7", "group": "OH", "length_ang": 1.631, "bond_order": 0.75, "charge": -0.92, "hydrogen_bonds_accepted": 1}, {"atoms": "Si6–O8", "group": "OH", "length_ang": 1.62, "bond_order": 0.79, "charge": -0.94, "hydrogen_bonds_accepted": 0}, {"atoms": "Si6–O9", "group": "OH", "length_ang": 1.632, "bond_order": 0.75, "charge": -0.92, "hydrogen_bonds_accepted": 1}, {"atoms": "Si6–F10", "group": "F", "length_ang": 1.602, "bond_order": 0.63, "charge": -0.58, "hydrogen_bonds_accepted": 0}]}], "barrier": {"at_25_C_kJ_per_mol": {"ωB97M-V": 43.1, "PBE0-D3(BJ)": 48.1, "r²SCAN-D4": 46.4, "LC-ωPBE-D3(BJ)": 47.4, "ωB97M-V in C-PCM": 42.4}, "range_over_the_methods_kJ_per_mol": 5.7, "that_range_as_percent_of_ωB97M-V's_barrier": 13, "by_ωB97M-V_it_runs": "from the reactants' complex to saddle 1", "its_parts_by_ωB97M-V_kJ_per_mol": {"energy_in_a_vacuum": 16.3, "the_continuum": 21.8, "zero_point_energy": 2.2, "thermal_enthalpy": -1.3, "minus_T_times_entropy": 4.2}, "the_same_rise_by_the_structures'_B3LYP-D4_kJ_per_mol": 55.8}, "rates": [{"celsius": 25, "barrier_by_ωB97M-V_kJ_per_mol": 43.1, "log10_of_the_rate_per_second_with_1_mol_per_L_of_etchant_with_its_parts_together": {"ωB97M-V": 5.2, "PBE0-D3(BJ)": 4.4, "r²SCAN-D4": 4.7, "LC-ωPBE-D3(BJ)": 4.5, "ωB97M-V in C-PCM": 5.4}}, {"celsius": 80, "barrier_by_ωB97M-V_kJ_per_mol": 55.1, "log10_of_the_rate_per_second_with_1_mol_per_L_of_etchant_with_its_parts_together": {"ωB97M-V": 4.7, "PBE0-D3(BJ)": 4.7, "r²SCAN-D4": 5.6, "LC-ωPBE-D3(BJ)": 4.0, "ωB97M-V in C-PCM": 4.7}}], "net_reaction": {"about": "That bond's reaction with the neutral reagent, between separate molecules in the continuum with no explicit water, each at 1 mol/L but for water, which is pure. Against eight measured equilibria, ωB97M-V's net reactions are 28 kJ/mol (109%) too favourable for the four in which HF replaces a borate's OH, and 6 (47%) off on average for the rest. Against the NBS tables (Wagman et al., J. Phys. Chem. Ref. Data 11, Suppl. 2, 1982), ωB97M-V in SMD hydrates a lone HF 14 kJ/mol (43%) too weakly, and a water 4 kJ/mol (16%) too strongly, which by itself makes the side with HF too high.", "smiles": "F + O[Si](O)(O)[O][Ge]([OH])([OH])[OH] >> O[Si](O)(O)F + [OH][Ge]([OH])([OH])[OH]", "free_energy_at_25_C_kJ_per_mol": {"ωB97M-V": -38.8, "PBE0-D3(BJ)": -37.1, "r²SCAN-D4": -41.7, "LC-ωPBE-D3(BJ)": -36.3, "CCSD(T)": -39.4, "ωB97M-V in C-PCM": -31.8}, "energy_without_thermal_terms_by_ωB97M-V_kJ_per_mol": -24.8}, "starts_in_the_search": 10562, "series": ["Si(OH)₃ bound to a glass's dopant through O, in which what changes is the group that leaves", "Si(OH)₃–OGe(OH)₃ with each etchant"], "structures_ang": {"the separate cluster": ["O -1.145 -2.128 1.413", "Si -1.057 -1.070 0.176", "O -1.790 -1.889 -1.027", "O -1.764 0.378 0.505", "O 0.479 -0.674 -0.190", "Ge 1.446 0.813 -0.302", "O 2.186 0.956 -1.899", "O 0.400 2.188 0.100", "O 2.875 0.705 0.730", "H -0.761 -1.883 2.269", "H -1.854 -1.479 -1.903", "H -2.700 0.430 0.749", "H 1.532 1.091 -2.604", "H -0.502 1.864 0.307", "H 2.654 0.698 1.676"], "the reactants' complex": ["O -0.364 2.131 1.822", "Ge 0.960 1.075 1.331", "O 2.146 1.794 0.246", "O 1.907 0.677 2.783", "O 0.249 -0.398 0.624", "Si 0.763 -1.693 -0.267", "O 1.548 -2.783 0.647", "O -0.556 -2.471 -0.824", "O 1.748 -1.165 -1.458", "F -1.427 1.644 -2.180", "F -2.172 2.426 -0.162", "N -2.671 -0.234 0.684", "O 1.204 1.367 -2.270", "O 3.340 -1.698 2.346", "O -2.340 -0.881 -2.100", "H -1.006 2.297 1.090", "H 1.857 1.741 -0.701", "H 1.354 0.565 3.574", "H 2.238 -2.441 1.277", "H -1.192 -1.955 -1.380", "H 1.570 -0.274 -1.850", "H -1.804 2.063 -1.147", "H -2.775 0.790 0.591", "H -1.685 -0.429 0.930", "H -2.857 -0.656 -0.244", "H -3.310 -0.606 1.393", "H 1.568 1.761 -3.077", "H 0.226 1.513 -2.298", "H 3.439 -2.194 3.173", "H 2.896 -0.858 2.600", "H -2.011 0.035 -2.265", "H -2.841 -1.141 -2.887"], "saddle 1": ["O 0.871 -2.349 2.802", "Ge 0.830 -0.902 1.783", "O 2.273 0.098 1.989", "O -0.683 -0.141 2.289", "O 0.705 -1.389 0.090", "Si 1.059 -0.969 -1.440", "O 0.094 -2.159 -2.174", "O 0.310 0.366 -2.068", "O 2.519 -1.395 -2.060", "F 2.361 0.639 -0.537", "F -1.783 -3.200 -1.029", "N -2.213 1.026 -0.817", "O 1.441 3.023 0.094", "O -0.875 2.362 1.295", "O -2.799 -1.264 0.743", "H 1.671 -2.882 2.660", "H 2.507 0.407 1.071", "H -0.751 0.802 1.971", "H 0.020 -2.157 -3.140", "H 0.781 1.196 -1.895", "H 3.223 -0.786 -1.785", "H -1.010 -2.778 -1.515", "H -2.963 1.461 -1.361", "H -1.863 1.677 -0.084", "H -1.415 0.781 -1.433", "H -2.556 0.161 -0.340", "H 2.088 3.461 0.668", "H 1.849 2.150 -0.143", "H -1.177 3.077 1.875", "H -0.007 2.661 0.907", "H -2.413 -1.993 0.219", "H -2.091 -0.987 1.364"], "intermediate 1": ["O 1.895 1.740 1.827", "Ge 0.502 0.665 1.777", "O 0.315 0.048 3.430", "O -0.902 1.635 1.265", "O 0.770 -0.684 0.644", "Si 0.017 -2.299 0.531", "O -0.505 -2.183 2.122", "O 1.509 -2.928 0.127", "O -1.012 -1.712 -0.687", "F -0.720 -3.864 0.384", "F 2.362 -0.183 -1.104", "N -0.198 0.351 -2.437", "O -2.866 0.124 0.252", "O -0.379 2.846 -1.117", "O 2.356 2.600 -0.713", "H 2.096 2.128 0.931", "H -0.032 -0.866 3.328", "H -1.673 1.074 0.967", "H 1.706 -0.412 -0.346", "H 1.483 -3.875 -0.070", "H -1.547 -2.406 -1.102", "H -1.032 -2.936 2.426", "H 0.815 0.208 -2.528", "H -0.642 0.288 -3.359", "H -0.364 1.295 -2.022", "H -0.573 -0.393 -1.807", "H -3.426 -0.321 0.906", "H -2.278 -0.581 -0.105", "H -0.938 3.610 -1.324", "H -0.643 2.535 -0.215", "H 1.425 2.811 -0.954", "H 2.481 1.684 -1.028"], "saddle 2": ["O 1.844 1.701 1.870", "Ge 0.419 0.676 1.775", "O 0.134 -0.008 3.379", "O -0.935 1.673 1.208", "O 0.715 -0.683 0.624", "Si -0.005 -2.382 0.466", "O -0.304 -2.342 2.113", "O 1.421 -2.950 -0.168", "O -1.155 -1.729 -0.588", "F -0.692 -3.935 0.327", "F 2.268 -0.249 -1.083", "N -0.183 0.262 -2.405", "O -2.944 0.144 0.364", "O -0.329 2.820 -1.197", "O 2.393 2.452 -0.673", "H 2.089 2.062 0.971", "H -0.076 -0.961 3.228", "H -1.736 1.125 0.961", "H 1.499 -0.426 -0.206", "H 2.122 -2.302 -0.336", "H -1.720 -2.405 -0.994", "H -0.774 -3.118 2.453", "H 0.827 0.071 -2.299", "H -0.467 0.158 -3.384", "H -0.365 1.234 -2.074", "H -0.690 -0.422 -1.808", "H -3.473 -0.259 1.070", "H -2.365 -0.580 0.029", "H -0.843 3.610 -1.422", "H -0.626 2.534 -0.298", "H 1.487 2.713 -0.950", "H 2.466 1.514 -0.952"], "intermediate 2": ["O 1.764 1.764 1.922", "Ge 0.327 0.765 1.791", "O -0.047 0.022 3.345", "O -0.998 1.761 1.170", "O 0.659 -0.602 0.640", "Si 0.020 -2.394 0.451", "O -0.126 -2.387 2.115", "O 1.424 -2.793 -0.322", "O -1.225 -1.746 -0.480", "F -0.573 -3.970 0.324", "F 2.287 -0.293 -1.121", "N -0.124 0.177 -2.388", "O -2.989 0.171 0.419", "O -0.281 2.782 -1.276", "O 2.419 2.353 -0.626", "H 2.063 2.067 1.016", "H -0.122 -0.949 3.177", "H -1.803 1.207 0.944", "H 1.390 -0.376 -0.080", "H 1.991 -2.062 -0.636", "H -1.800 -2.424 -0.869", "H -0.516 -3.193 2.485", "H 0.874 -0.027 -2.178", "H -0.322 0.040 -3.384", "H -0.314 1.164 -2.111", "H -0.703 -0.466 -1.818", "H -3.502 -0.197 1.154", "H -2.405 -0.564 0.116", "H -0.755 3.579 -1.557", "H -0.628 2.550 -0.381", "H 1.533 2.633 -0.946", "H 2.482 1.408 -0.898"], "saddle 3": ["O 1.042 1.897 2.128", "Ge -0.165 0.685 1.731", "O -0.502 -0.451 3.052", "O -1.626 1.585 1.277", "O 0.342 -0.331 0.348", "Si -0.482 -2.225 -0.397", "O -0.554 -2.543 1.235", "O 0.943 -2.347 -1.190", "O -1.693 -1.295 -1.007", "F -1.092 -3.678 -0.901", "F 2.541 -0.217 -0.858", "N 1.291 1.564 -2.437", "O -3.552 -0.292 0.895", "O -1.399 1.392 -1.529", "O 3.461 1.210 1.172", "H 1.960 1.634 1.830", "H -0.561 -1.342 2.635", "H -2.406 0.967 1.238", "H 1.256 -0.159 -0.030", "H 1.617 -1.632 -1.127", "H -1.518 -0.344 -1.211", "H -0.940 -3.404 1.458", "H 0.295 1.552 -2.121", "H 1.676 2.507 -2.318", "H 1.339 1.311 -3.429", "H 1.848 0.878 -1.865", "H -3.651 -0.888 1.654", "H -3.007 -0.792 0.249", "H -2.113 1.795 -2.046", "H -1.535 1.690 -0.601", "H 3.966 0.634 1.766", "H 3.216 0.639 0.400"], "the products' complex": ["O 1.487 3.182 0.643", "Ge 0.221 1.965 0.428", "O 0.294 0.727 1.711", "O -1.331 2.790 0.553", "O 0.344 1.232 -1.195", "Si -0.720 -1.980 -1.597", "O -0.565 -2.408 -0.031", "O 0.692 -2.026 -2.390", "O -1.507 -0.562 -1.787", "F -1.681 -3.078 -2.260", "F 2.406 -0.328 -1.398", "N -2.060 -0.806 1.886", "O -3.231 0.862 -0.089", "O 1.762 -1.394 0.886", "O 3.675 1.795 -0.296", "H 2.348 2.780 0.354", "H 0.905 -0.024 1.486", "H -2.074 2.174 0.335", "H 1.180 0.693 -1.308", "H 1.420 -1.412 -2.090", "H -0.898 0.218 -1.641", "H 0.299 -2.165 0.397", "H -2.457 -1.113 2.778", "H -2.751 -0.263 1.334", "H -1.748 -1.614 1.322", "H -1.224 -0.197 2.027", "H -2.816 0.318 -0.794", "H -4.124 1.074 -0.399", "H 2.461 -1.855 1.374", "H 2.172 -1.035 0.053", "H 3.279 0.990 -0.709", "H 4.240 1.459 0.416"]}, "run_times": ["search by a learned potential (OrbMol-v2) plus a model of solvation (32 atoms): 872 s on 32 vCPUs (AMD EPYC).", "convergence of saddles, with the descents to their ends, by B3LYP-D4 in C-PCM water, in PySCF, 3 runs (32 atoms): 867 to 2,025 s each on 16 vCPUs (AMD EPYC, Intel Xeon).", "relaxation of the lowest candidates by B3LYP-D4 in C-PCM water, in PySCF, 5 runs (32 atoms): 499 to 1,171 s each on 16 vCPUs (AMD EPYC, Intel Xeon).", "vibrations by B3LYP-D4 in C-PCM water, in PySCF, 8 runs (32 atoms): 1,022 to 1,406 s each on 32 vCPUs (AMD EPYC, Intel Xeon).", "def2-TZVPD single points in PySCF, in four functionals in SMD water, and in ωB97M-V also in C-PCM and a vacuum, 8 runs (32 atoms): 1,009 to 1,781 s each on 8 vCPUs (AMD EPYC, Intel Xeon).", "search by a learned potential (OrbMol-v2) plus a model of solvation, 2 runs (15 to 17 atoms): 124 to 483 s each on 16 vCPUs (AMD EPYC).", "relaxation of the lowest candidates by B3LYP-D4 in C-PCM water, in PySCF (15 atoms): 271 s on 8 vCPUs (AMD EPYC).", "vibrations by B3LYP-D4 in C-PCM water, in PySCF, 2 runs (15 to 17 atoms): 161 to 193 s each on 16 vCPUs (AMD EPYC).", "relaxation of the lowest candidates by B3LYP-D4 in C-PCM water, in PySCF, 4 runs (2 to 17 atoms): 12 to 150 s each on 4 vCPUs (AMD EPYC, Intel Xeon).", "search by a learned potential (OrbMol-v2) plus a model of solvation, 3 runs (2 to 9 atoms): 11 to 198 s each on 4 vCPUs (AMD EPYC, Intel Xeon).", "vibrations by B3LYP-D4 in C-PCM water, in PySCF, 3 runs (2 to 9 atoms): 7 to 126 s each on 4 vCPUs (AMD EPYC).", "def2-TZVPD single points in PySCF, in four functionals in SMD water, and in ωB97M-V also in C-PCM and a vacuum, 5 runs (2 to 17 atoms): 11 to 352 s each on 4 vCPUs (AMD EPYC, Intel Xeon)."]}